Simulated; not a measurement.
{"formula": "ZrTa4Ru5", "space_group": "P4/mmm", "property": "orbital make-up of the electronic states", "method": {"name": "r²SCAN, with Löwdin's projections of the states", "program": "our DFT code", "known_error": "In our tests on 61 crystals, our DFT code and VASP agreed within 0.05 eV on a centre and 1 point on a share nine times in ten, but another choice of orbitals often changes a share by 10 to 60% of itself, and typically moves a centre by 0.1 eV, or by 0.3 for an early metal's d and 0.7 for a metal's p."}, "notes": ["Our DFT code projects the states on free atoms' orbitals, made orthogonal by Löwdin's method, and our own script averages over energy, so counts and shares are approximate.", "A shell's centre is the mean energy of the middle 80% of its filled states, over all its element's atoms, and its marks are the means around their 10% and 90% points. Its count includes its share of the bonds, so a formally empty shell has one too.", "Energies are from the Fermi level, and states are counted down to −12 eV, or −17 for Zr 4d and Ta 5d. A shell may have gaps between its marks, so its centre is a mean and needn't be a level. Weight in a distant band can pull a mark far out, and the centre too.", "Densities of states are of both spins, and are converged to about 5%, except beside narrow peaks and in dips. Those at the Fermi level are averaged over about 0.1 eV, so beside a steep edge they take in its tail.", "The rest of the states lies in shells that aren't named, such as most elements' outer s, or in no orbital, as between the atoms. Most metals' empty p shells aren't projected on, so their neighbours' counts and shares take in part of that weight.", "These states are calculated without spin–orbit coupling, which would split Ta 5d."], "caution": "The crystal's structure or ground state is in some doubt; see the notes after the results.", "structure": {"cell": {"a": 3.096, "c": 16.844}, "sites": [["Zr", "1a", 0, 0, 0], ["Ta", "2g", 0, 0, 0.2048], ["Ta", "2g", 0, 0, 0.4022], ["Ru", "1d", 0.5, 0.5, 0.5], ["Ru", "2h", 0.5, 0.5, 0.1173], ["Ru", "2h", 0.5, 0.5, 0.3048]], "relaxed_in": "r²SCAN", "starting_structure": "a calculated one from the Alexandria database"}, "values": {"filled_shells": {"Zr 4d": {"electrons_per_atom": 2.9, "centre_eV": -2.33, "lower_mark_eV": -4.5, "upper_mark_eV": -0.3}, "Ta 5d": {"electrons_per_atom": 3.8, "centre_eV": -3.69, "lower_mark_eV": -5.6, "upper_mark_eV": -1.1}, "Ru 4d": {"electrons_per_atom": 7.3, "centre_eV": -3.41, "lower_mark_eV": -5.3, "upper_mark_eV": -1.5}}, "states_at_the_fermi_level_per_eV_per_atom": 0.72, "mean_states_per_eV_per_atom_in_ranges_from_the_fermi_level": {"−1.5 to 0 eV": 0.44, "−0.3 to 0 eV": 0.67, "0 to 0.3 eV": 0.95, "0 to 1.5 eV": 1.22}, "shares_at_the_fermi_level_percent": {"Ta 5d": 41, "Ru 4d": 36, "Zr 4d": 13, "the rest": 11}, "states_at_the_fermi_level_per_eV_per_atom_of_its_element": {"Zr 4d": 0.9, "Ta 5d": 0.74, "Ru 4d": 0.51}}, "ground_state": {"method": "r²SCAN", "program": "our DFT code", "energy_above_hull_meV_per_atom": 63, "magnetic_order": "ferromagnetic"}, "notes_on_the_results": {"notes": ["Within 1.5 eV of the Fermi level the density of states, per eV and atom and averaged over about 0.1 eV, is highest (1.42) at +0.50 eV. Within 1.5 eV of the Fermi level it is lowest (0.23) at −0.85 eV.", "The remaining notes are on the crystal's structure and ground state.", "DFT often gives a metal weak moments that the real one lacks, so this one's may not be real."]}, "run_times": {"this_property": ["Our DFT code, r²SCAN single point with density of states (10 atoms, 363 k-points, 1,764-point k-mesh for the density of states, spin-polarised): 43 s on 16 vCPUs (AMD EPYC)."]}}